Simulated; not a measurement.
{"formula": "Cs3Sr2SnBr9", "space_group": "P-3m1", "property": "Bader charges", "method": {"name": "r²SCAN+rVV10, with Bader's analysis of the density", "program": "our DFT code", "known_error": "In our tests on over 100 crystals, our DFT code's and VASP's mean charges of an element differed by 0.01 e in the median, and by about 0.3 e at most, in perchlorates, where our DFT code's match a calculation with all the electrons."}, "notes": ["Sites are numbered by element in the order of the structure's list, and are given only where an element's atoms differ by 0.05 e or more.", "A Bader charge is not an oxidation state: in a salt it's usually smaller, and in an alloy it also counts how the atoms share the space.", "Our own script averages the atoms' charges, and gives any maximum of the density on a bond between two like atoms of a non-metal or metalloid to those atoms.", "The values leave out spin–orbit coupling.", "The remaining notes are on the crystal's structure and ground state.", "The gap of a halide in r²SCAN+rVV10 is typically 25 to 35% too narrow, by our tests.", "With spin–orbit coupling a gap in r²SCAN+rVV10 is usually too narrow, so it needn't be nearer the real one than the gap without."], "values": {"mean_charges_e": {"Cs": 0.89, "Sr": 1.56, "Sn": 1.23, "Br": -0.78}, "charges_of_unlike_sites_e": {"Br1": -0.82, "Br2": -0.76}, "mean_basin_volumes_Å3": {"Cs": 45.2, "Sr": 18.4, "Sn": 21.9, "Br": 45.2}}, "structure": {"cell": {"a": 8.314, "c": 10.189}, "sites": [["Cs", "1a", 0, 0, 0], ["Cs", "2d", "1/3", "2/3", 0.338], ["Sr", "2d", "1/3", "2/3", 0.832], ["Sn", "1b", 0, 0, 0.5], ["Br", "3e", 0.5, 0, 0], ["Br", "6i", 0.1654, 0.8346, 0.6641]], "relaxed_in": "r²SCAN+rVV10", "starting_structure": "a calculated one from the Alexandria database"}, "ground_state": {"method": "r²SCAN+rVV10", "program": "our DFT code", "energy_above_hull_meV_per_atom": 45, "magnetic_order": "none"}, "run_times": {"this_property": ["Our DFT code, r²SCAN+rVV10 single point with Bader charges (15 atoms, 100 k-points): 18 s on 16 vCPUs (Intel Xeon)."]}}